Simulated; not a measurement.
{"formula": "Hf4Rh2In5", "space_group": "P2/m", "property": "Bader charges", "method": {"name": "r²SCAN, with Bader's analysis of the density", "program": "our DFT code", "known_error": "In our tests on over 100 crystals, our DFT code's and VASP's mean charges of an element differed by 0.01 e in the median, and by about 0.3 e at most, in perchlorates, where our DFT code's match a calculation with all the electrons."}, "notes": ["Sites are numbered by element in the order of the structure's list, and are given only where an element's atoms differ by 0.05 e or more.", "A Bader charge is not an oxidation state: in a salt it's usually smaller, and in an alloy it also counts how the atoms share the space.", "Our own script averages the atoms' charges, and gives any maximum of the density on a bond between two like atoms of a non-metal or metalloid to those atoms.", "Electrons between the atoms, as in an electride, count as an atom's unless the density has a maximum there.", "The values leave out spin–orbit coupling."], "values": {"mean_charges_e": {"Hf": 1.43, "Rh": -1.65, "In": -0.48}, "charges_of_unlike_sites_e": {"Hf1": 1.5, "Hf2": 1.35}, "mean_basin_volumes_Å3": {"Hf": 15.7, "Rh": 20.9, "In": 24.8}}, "structure": {"cell": {"a": 7.582, "b": 3.253, "c": 9.283, "beta": 93.99}, "sites": [["Hf", "2m", 0.2922, 0, 0.566], ["Hf", "2m", 0.3085, 0, 0.1472], ["Rh", "2n", 0.4175, 0.5, 0.3616], ["In", "1b", 0, 0.5, 0], ["In", "2n", 0.0348, 0.5, 0.3313], ["In", "2n", 0.3459, 0.5, 0.8629]], "relaxed_in": "r²SCAN", "starting_structure": "a calculated one, made by putting other elements into a structure from the Materials Project or the Crystallography Open Database and relaxing it with the learned potential PET-OMat"}, "ground_state": {"method": "r²SCAN", "program": "our DFT code", "energy_above_hull_meV_per_atom": 20, "magnetic_order": "none"}, "run_times": {"this_property": ["Our DFT code, r²SCAN single point with Bader charges (11 atoms, 400 k-points): 21 s on 16 vCPUs (AMD EPYC)."]}}